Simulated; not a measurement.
{"formula": "SrC2", "space_group": "I4/mmm", "property": "relaxed structure and ground state", "method": {"name": "MS2", "program": "VASP 6.6.1", "in_general": "The crystal is relaxed with density functional theory in VASP, a plane-wave PAW code, using MS2, a meta-GGA functional, with spin. DFT starts from a learned potential's guess (PET-MAD or PET-OMat) where that lies near the starting structure, and from the starting structure too where the guess goes far. A few collinear magnetic orders are tried wherever a moment survives, and the relaxation keeps the starting symmetry unless such an order lowers it. All this is at 0 K, for perfectly ordered crystals, without zero-point energy, spin–orbit coupling, a Hubbard U or long-range dispersion forces. VASP gives the energies, forces and stresses, and our own optimiser moves the atoms and the cell, with the stress corrected for the finite cutoff. In our tests, runs on one structure settled in states up to 0.17 eV per atom apart, and volumes were up to 8% too small."}, "structure": {"cell": {"a": 4.085, "c": 6.789}, "sites": [["Sr", "2a", 0, 0, 0], ["C", "4e", 0, 0, 0.4076]], "relaxed_in": "MS2", "starting_structure": "a calculated one from the Materials Project", "before_relaxation": {"space_group": "I4/mmm", "cell": {"a": 4.098, "c": 6.813}, "sites": [["Sr", "2a", 0, 0, 0], ["C", "4e", 0, 0, 0.4079]]}}, "values": {"volume_Å3_per_atom": 18.88, "density_g_per_cm3": 3.27, "formation_energy_eV_per_atom": -0.016, "band_gap_eV": 2.22, "least_direct_gap_eV": 2.97, "magnetic_order": "none"}, "notes_on_the_results": {"notes": ["Relaxed SrC₂: space group I4/mmm, 3 atoms in the primitive cell, 18.88 Å³ per atom, 3.27 g/cm³", "Neighbours: Sr has 10 C (2 at 2.77 and 8 at 2.96 Å). C has 1 C at 1.25 Å and 5 Sr (1 at 2.77 and 4 at 2.96 Å).", "Formation energy: −0.016 eV per atom, from fcc Sr (space group Fm-3m) and graphite (space group P6_3/mmc).", "Magnetism: no moments survive from a start with parallel spins.", "Band gap (MS2): 2.22 eV, indirect, from a point near k = (0.03, 0, 0.78) to the zone-boundary point k = (0.5, 0.5, 0). The least direct gap is 2.97 eV, at a point near k = (0.53, 0.47, 0). Here k is in the reciprocal axes of the conventional cell."]}, "run_times": {"this_calculation": ["VASP, MS2 single point, 2 runs (3 atoms): 32 s (75 k-points, spin-polarised, light settings) and 35 s (300 k-points) on 4 vCPUs (AMD EPYC).", "The learned potential PET-OMat, finite-difference Hessian to precondition DFT's relaxation (3 atoms): 11 s on 4 vCPUs (AMD EPYC).", "VASP, MS2 relaxation (3 atoms, 75 k-points, 3 steps): 61 s on 4 vCPUs (AMD EPYC).", "VASP, MS2 single point with band energies (3 atoms, 144 k-points, bands at 124 k-points): 1.8 min on 4 vCPUs (Intel Xeon).", "Together these used 16 vCPU-minutes."]}}